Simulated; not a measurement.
{"formula": "La2MgAg4Sn3", "space_group": "P-4m2", "property": "band gap", "method": {"name": "HSE06, without phonons or spin–orbit coupling", "program": "dft", "known_error": "In our tests HSE06 closed several narrow gaps, of up to 0.3 eV, and an optical one of 0.75 eV. A zero can also be false where the real crystal has a lower symmetry."}, "structure": {"cell": {"a": 4.533, "c": 11.786}, "sites": [["La", "2g", 0, 0.5, 0.2621], ["Mg", "1a", 0, 0, 0], ["Ag", "1c", 0.5, 0.5, 0.5], ["Ag", "1d", 0, 0, 0.5], ["Ag", "2g", 0, 0.5, 0.8641], ["Sn", "1b", 0.5, 0.5, 0], ["Sn", "2g", 0, 0.5, 0.6381]], "relaxed_in": "r²SCAN", "starting_structure": "a calculated one from the Alexandria database"}, "values": {"band_gap_eV": 0.0, "band_gap_with_spin_orbit_eV": null}, "ground_state": {"method": "r²SCAN", "program": "dft", "energy_above_hull_meV_per_atom": 51, "band_gap_eV": 0.0, "band_gap_with_spin_orbit_eV": 0.0, "magnetic_order": "none"}, "notes_on_the_results": {"notes": ["HSE06 with spin–orbit coupling wasn't run, since so plain a metal would have no gap with it either."]}, "run_times": {"this_property": ["HSE06 single point with band energies (10 atoms, 72 k-points, bands at 5 k-points): 40 s on 16 vCPUs (AMD EPYC)."]}}